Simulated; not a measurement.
{"formula": "Ta5NbSn2", "space_group": "P-4m2", "property": "electric field gradients and quadrupole couplings", "method": {"name": "r²SCAN", "program": "dft", "known_error": "In our tests on 74 crystals, 83 quadrupole couplings of various elements lay typically 10% from the measured ones, and within 25% four times in five, though small ones can be far off."}, "notes": ["The gradients are for atoms at rest. Vzz is the tensor's principal value of largest size. A coupling is the size of eQVzz/h, for the isotope's tabulated quadrupole moment Q (Stone, IAEA, INDC(NDS)-0833, 2021). A site's number counts its element's sites in the structure's order.", "Spin–orbit coupling is left out, which can move the gradients at and beside Ta and Sn. In our tests it moved some heavy elements' by next to nothing, and Bi's in Bi₂Se₃ by over half."], "caution": "Some of these results are doubtful; see the notes after them.", "structure": {"cell": {"a": 5.314, "c": 5.258}, "sites": [["Ta", "1a", 0, 0, 0], ["Ta", "4k", 0.2525, 0.5, 0.2485], ["Nb", "1d", 0, 0, 0.5], ["Sn", "2g", 0, 0.5, 0.7483]], "relaxed_in": "r²SCAN", "starting_structure": "a calculated one from the Open Quantum Materials Database"}, "values": {"sites": {"Ta1": {"Vzz_1e21_V_per_m2": 4.62, "asymmetry": 0.0, "isotope": "181Ta", "quadrupole_coupling_size_MHz": 354, "highest_NQR_line_MHz": 75.9}, "Ta2": {"Vzz_1e21_V_per_m2": -4.24, "asymmetry": 0.98, "isotope": "181Ta", "quadrupole_coupling_size_MHz": 325, "highest_NQR_line_MHz": 62.5}, "Nb": {"Vzz_1e21_V_per_m2": 4.11, "asymmetry": 0.0, "Vzz_axis": "along c (towards a neighbouring Ta)", "isotope": "93Nb", "quadrupole_coupling_size_MHz": 31.8, "highest_NQR_line_MHz": 5.3}, "Sn": {"Vzz_1e21_V_per_m2": -1.04, "asymmetry": 0.09}}}, "ground_state": {"method": "r²SCAN", "program": "dft", "energy_above_hull_meV_per_atom": 4, "magnetic_order": "none"}, "notes_on_the_results": {"notes": ["By Löwdin's projections, Nb's d orbitals hold 4.45 electrons, and dxy + dx²−y² − (dxz + dyz)/2 − dz² is −0.13, with z along the axis of Vzz. These counts move charge from anions to cations, so they compare only between sites with like neighbours, and to about 0.03 electron. A positive imbalance makes Vzz more positive, but uneven p orbitals, which aren't counted, often outweigh it.", "At Ta1, Ta2 and Sn, a coarser mesh of k-points may change the gradient by up to a quarter, or by 0.04 × 10²¹ V/m² where it is small.", "Where the asymmetry is near 1, Vzz's sign and axis say little."]}, "run_times": {"this_property": ["r²SCAN single point with electric field gradients (8 atoms, 2,662 k-points): 21 s on 16 vCPUs (AMD EPYC).", "r²SCAN single point with electric field gradients (8 atoms, 1,296 k-points): 39 s on 4 vCPUs (AMD EPYC).", "r²SCAN single point (8 atoms, 588 k-points): 25 s on 4 vCPUs (AMD EPYC).", "Together these used 9.9 vCPU-minutes."]}}